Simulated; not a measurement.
{"formula": "RbCoUN3", "space_group": "P2_1/m", "property": "effective masses", "method": {"name": "r²SCAN without spin–orbit coupling or phonons, as the bare bands' conductivity masses, averaged over each edge's carriers at 300 K", "program": "The DFT code and BoltzTraP2 26.3.1"}, "notes": ["A carrier's mass is the harmonic mean over directions.", "The distance to the next band is the least at one k-point, among the states within 0.1 eV of the edge.", "The masses are averaged over magnetic domains.", "The moments are held in their order, which a real crystal may have lost at 300 K. Another order, even of nearly the same energy, can halve or double a heavy mass.", "Values are capped at 50 mₑ. A heavier mass is only rough, and the interpolation's noise can make it far too light.", "In reality an actinide's 5f bands are much changed by spin–orbit coupling and by correlation, which are left out, so the figures for any edge that is made of them are only a rough guide.", "The remaining notes are on the crystal's structure and ground state.", "In our tests against measurement, r²SCAN bound U₂N₃ too strongly, by 0.12 to 0.15 eV per atom, though it had UN's formation energy right.", "r²SCAN can choose the wrong magnetic order, or give one to a crystal that really has none.", "r²SCAN puts the magnetic metals Cr, Fe and Co too low in energy beside many of their compounds, so this crystal's energy above the hull may be too high."], "caution": "Some of these results are doubtful; see the notes after them.", "values": {"electron_mass_mₑ": 11, "electron_masses_by_direction_mₑ": {"along b": 6.8, "at 2° from [101]": 8.3, "at 5° from [10−1]": "over 50"}, "electron_density_of_states_mass_mₑ": 13, "effective_density_of_conduction_states_at_300_K_per_cm3": 1.2e+21, "distance_to_the_next_conduction_band_of_its_spin_eV": 0.01, "hole_mass_mₑ": 2.9, "hole_masses_by_direction_mₑ": {"along b": 1.7, "at 8° from [101]": 2.8, "at 10° from [10−1]": 9.6}, "hole_density_of_states_mass_mₑ": 4.1, "effective_density_of_valence_states_at_300_K_per_cm3": 2.1e+20, "distance_to_the_next_valence_band_of_its_spin_eV": 0.11}, "structure": {"cell": {"a": 7.886, "b": 3.495, "c": 8.179, "beta": 108.72}, "sites": [["Rb", "2e", 0.2095, 0.25, 0.2413], ["Co", "2e", 0.0729, 0.25, 0.6008], ["U", "2e", 0.6728, 0.25, 0.1518], ["N", "2e", 0.1678, 0.25, 0.8551], ["N", "2e", 0.5112, 0.25, 0.8704], ["N", "2e", 0.8431, 0.25, 0.4341]], "relaxed_in": "r²SCAN", "starting_structure": "a calculated one from the Alexandria database"}, "ground_state": {"method": "r²SCAN", "program": "dft", "energy_above_hull_meV_per_atom": 55, "magnetic_order": "antiferromagnetic"}, "notes_on_the_results": {"notes": ["Electrons: 6.75 mₑ along b, 8.29 at 2° from [101] and 110 at 5° from [10−1], with a harmonic mean of 10.8. Their density-of-states mass, with all bands and valleys, is 13.0 mₑ. At the edge's own wavevector, the next band of its spin lies 0.10 eV higher. Among the states within 0.1 eV of the edge, that vertical distance falls to about 0.01 eV.", "The real crystal may be a metal, without these band edges.", "The magnetic cell is twice as large as the crystal's primitive cell. That folds the bands, so the next band can be the same one, brought from another wavevector.", "The remaining notes are on the crystal's structure and ground state.", "Without a U, the gap in r²SCAN of a compound with moments on an open d shell can be several times too narrow."], "on_the_method": {"known_error": "We have no test on magnets or on bands as narrow as its electrons', whose masses depend strongly on the functional, and whose real carriers often hop as small polarons."}}, "run_times": {"this_property": ["r²SCAN single point with band energies, 6 runs (24 atoms, 96 k-points, spin-polarised): from 51 s (bands at 2 k-points) to 3.7 min (bands at 320 k-points) on 16 vCPUs (Intel Xeon), summing to 13 min.", "BoltzTraP2, band interpolation and Boltzmann transport (24 atoms, 22 bands, 600 irreducible k-points): 9 s on 4 vCPUs (Intel Xeon).", "Together these used 3.4 vCPU-hours."]}}